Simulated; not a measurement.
{"formula": "Pb6CdTeO10", "space_group": "C222_1", "property": "Bader charges", "method": {"name": "r²SCAN, with Bader's analysis of the density", "program": "our DFT code", "known_error": "In our tests on over 100 crystals, our DFT code's and VASP's mean charges of an element differed by 0.01 e in the median, and by about 0.3 e at most, in perchlorates, where our DFT code's match a calculation with all the electrons."}, "notes": ["Sites are numbered by element in the order of the structure's list, and are given only where an element's atoms differ by 0.05 e or more.", "A Bader charge is not an oxidation state: in a salt it's usually smaller, and in an alloy it also counts how the atoms share the space.", "Our own script averages the atoms' charges, and gives any maximum of the density on a bond between two like atoms of a non-metal or metalloid to those atoms.", "The values leave out spin–orbit coupling.", "The remaining notes are on the crystal's structure and ground state.", "The gap in r²SCAN is typically 20 to 30% too narrow, by our tests.", "With spin–orbit coupling a gap in r²SCAN is usually too narrow, so it needn't be nearer the real one than the gap without."], "caution": "The crystal's structure or ground state is in some doubt; see the notes after the results.", "values": {"mean_charges_e": {"Pb": 1.3, "Cd": 1.29, "Te": 3.34, "O": -1.24}, "charges_of_unlike_sites_e": {"Pb1": 1.35, "Pb2": 1.27, "Pb3": 1.29, "Pb4": 1.3}, "mean_basin_volumes_Å3": {"Pb": 23.6, "Cd": 15.7, "Te": 8.8, "O": 14.0}}, "structure": {"cell": {"a": 9.233, "b": 11.643, "c": 11.396}, "sites": [["Pb", "4a", 0.1979, 0, 0], ["Pb", "4b", 0, 0.4932, 0.25], ["Pb", "8c", 0.002, 0.2794, 0.9839], ["Pb", "8c", 0.2112, 0.214, 0.2617], ["Cd", "4b", 0, 0.9234, 0.25], ["Te", "4a", 0.8247, 0, 0], ["O", "8c", 0.0186, 0.0603, 0.3985], ["O", "8c", 0.125, 0.3779, 0.6538], ["O", "8c", 0.1459, 0.1728, 0.8712], ["O", "8c", 0.1692, 0.1396, 0.5925], ["O", "8c", 0.184, 0.431, 0.8952]], "relaxed_in": "r²SCAN", "starting_structure": "a calculated one from the Materials Project"}, "ground_state": {"method": "r²SCAN", "program": "our DFT code", "energy_above_hull_meV_per_atom": 1, "magnetic_order": "none"}, "notes_on_the_results": {"notes": ["The remaining notes are on the crystal's structure and ground state.", "The ground state's band edges weren't searched for again with spin–orbit coupling, so its gap with that may be too wide."]}, "run_times": {"this_property": ["Our DFT code, r²SCAN single point with Bader charges (36 atoms, 72 k-points): 38 s on 16 vCPUs (AMD EPYC)."]}}